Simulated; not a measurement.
{"formula": "ScNiAl3", "space_group": "Pnma", "property": "electric field gradients and quadrupole couplings", "method": {"name": "r²SCAN", "program": "our DFT code", "known_error": "In our tests on 74 crystals, 83 quadrupole couplings of various elements lay typically 10% from the measured ones, and within 25% four times in five, though small ones can be far off."}, "notes": ["The gradients are for atoms at rest. Vzz is the tensor's principal value of largest size. A coupling is the size of eQVzz/h, for the isotope's tabulated quadrupole moment Q (Stone, IAEA, INDC(NDS)-0833, 2021). A site's number counts its element's sites in the structure's order.", "The gradient at Ni is less sure than the known error says. In our repeats of gradients over 0.3 × 10²¹ V/m² that passed our other checks, our DFT code's and VASP's sizes differed by over a quarter at 17 of 48 sites of Ni and 12 of 44 of Ir, against 4% of all others."], "caution": "Some of these results are doubtful; see the notes after them.", "values": {"sites": {"Sc": {"Vzz_1e21_V_per_m2": 2.16, "asymmetry": 0.46, "isotope": "45Sc", "quadrupole_coupling_size_MHz": 11.5, "highest_NQR_line_MHz": 2.41}, "Ni": {"Vzz_1e21_V_per_m2": 2.25, "asymmetry": 0.22, "isotope": "61Ni", "quadrupole_coupling_size_MHz": 8.81, "highest_NQR_line_MHz": 4.44}, "Al1": {"Vzz_1e21_V_per_m2": 1.61, "asymmetry": 0.86, "Vzz_axis": "at 55° to its shortest bond (to Ni)", "isotope": "27Al", "quadrupole_coupling_size_MHz": 5.72, "highest_NQR_line_MHz": 1.55}, "Al2": {"Vzz_1e21_V_per_m2": 2.29, "asymmetry": 0.22, "Vzz_axis": "at 86° to its shortest bond (to Ni)", "isotope": "27Al", "quadrupole_coupling_size_MHz": 8.1, "highest_NQR_line_MHz": 2.41}, "Al3": {"Vzz_1e21_V_per_m2": -3.89, "asymmetry": 0.3, "Vzz_axis": "towards a neighbouring Ni", "isotope": "27Al", "quadrupole_coupling_size_MHz": 13.8, "highest_NQR_line_MHz": 4.07}}}, "structure": {"cell": {"a": 7.977, "b": 3.909, "c": 10.352}, "sites": [["Sc", "4c", 0.1883, 0.25, 0.0064], ["Ni", "4c", 0.1144, 0.25, 0.3586], ["Al", "4c", 0.0553, 0.25, 0.584], ["Al", "4c", 0.3521, 0.25, 0.718], ["Al", "4c", 0.3941, 0.25, 0.2906]], "relaxed_in": "r²SCAN", "starting_structure": "a calculated one from the Alexandria database"}, "ground_state": {"method": "r²SCAN", "program": "our DFT code", "energy_above_hull_meV_per_atom": 36, "magnetic_order": "none"}, "notes_on_the_results": {"notes": ["By Löwdin's projections, Al1's p orbital along the axis of Vzz holds 0.75 electrons, and the two across it 0.84 each on average; Al2's p orbital along the axis of Vzz holds 0.73 electrons, and the two across it 0.85 each on average; Al3's p orbital along the axis of Vzz holds 0.90 electrons, and the two across it 0.74 each on average. These counts move charge from anions to cations, so they compare only between sites with like neighbours, and to about 0.03 electron. In our tests an imbalance of under 0.2 electron followed the gradient poorly.", "At Sc and Ni, a coarser mesh of k-points may change the gradient by up to a quarter, or by 0.04 × 10²¹ V/m² where it is small.", "Where the asymmetry is near 1, Vzz's sign and axis say little."]}, "run_times": {"this_property": ["Our DFT code, r²SCAN single point with electric field gradients, 2 runs (20 atoms): 10 s (280 k-points) and 21 s (576 k-points) on 16 vCPUs (AMD EPYC).", "Our DFT code, r²SCAN single point (20 atoms, 280 k-points): 18 s on 16 vCPUs (AMD EPYC).", "Together these used 13 vCPU-minutes."]}}